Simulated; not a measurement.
{"formula": "NaCuZrTe3", "space_group": "Pnma", "property": "refractive index and optical absorption", "method": {"name": "r²SCAN+rVV10 by independent particles, moved to HSE06's gap, without excitons, local fields, phonons or spin–orbit coupling", "program": "dft", "known_error": "In our test on PbTe, whose gap spin–orbit coupling nearly closes, this method falsely made it a solar cell of 28% efficiency."}, "notes": ["The onsets share the error of HSE06's gap. In our tests on nine compounds of Cu with an early transition metal, HSE06 was usually too wide, by 0.3 eV on average, and in two such oxides of Ag it was within 0.25.", "The remaining notes are on the crystal's structure and ground state.", "r²SCAN+rVV10 puts Cu's and Ag's filled d levels too high, so such a compound's gap is typically 0.6 to 1.1 eV too narrow, and can close.", "With spin–orbit coupling a gap in r²SCAN+rVV10 is usually too narrow, so it needn't be nearer the real one than the gap without."], "caution": "Some of these results are doubtful; see the notes after them.", "structure": {"cell": {"a": 14.403, "b": 4.078, "c": 11.009}, "sites": [["Na", "4c", 0.2256, 0.25, 0.0506], ["Cu", "4c", 0.4928, 0.25, 0.5915], ["Zr", "4c", 0.0093, 0.25, 0.318], ["Te", "4c", 0.1053, 0.25, 0.5623], ["Te", "4c", 0.3584, 0.25, 0.7509], ["Te", "4c", 0.3922, 0.25, 0.386]], "relaxed_in": "r²SCAN+rVV10", "starting_structure": "a calculated one from the Materials Project"}, "values": {"refractive_index_at_long_wavelengths": 3.46, "electronic_permittivity": 11.9, "refractive_index_at_589_nm": 4.11, "refractive_index_at_589_nm_by_polarisation": {"along a": 3.49, "along b": 4.14, "along c": 4.65}, "birefringence_at_long_wavelengths": 0.749, "birefringence_at_589_nm": 1.159, "abbe_number": null, "onset_of_direct_absorption_at_1_per_μm_eV": 0.74, "onset_above_band_gap_eV": 0.22, "onset_of_direct_absorption_at_10_per_μm_eV": 1.28, "direct_absorption_at_589_nm_per_μm": 22, "efficiency_of_an_ideal_solar_cell_0.5_μm_thick_by_direct_absorption_percent": 13.8}, "ground_state": {"method": "r²SCAN+rVV10", "program": "dft", "energy_above_hull_meV_per_atom": 0, "magnetic_order": "none"}, "notes_on_the_results": {"notes": ["Spin–orbit coupling takes much of HSE06's gap, so this spectrum, which lacks it, may be far from the real one.", "Every transition is moved up by 0.35 eV, which makes the least direct gap 0.52 eV, as in HSE06. That is also its band gap.", "The transition across r²SCAN+rVV10's least direct gap, at Γ, is forbidden or nearly so: its Kane energy 2|p|²/m is under 0.01 eV. The first transition at that point whose mean Kane energy is 1 eV or more lies 0.87 eV higher.", "Some polarisation reaches 1 per μm at 0.64 eV, and at 1.01 eV all of them do, a spread of 0.37 eV. By axis, it is first reached at 1.01 eV along a, 0.64 eV along b and 0.86 eV along c.", "Up to 8 eV, the mean ε₂, smoothed by 0.1 eV, has peaks of 5.5 at 1.4 eV, 13 at 2.3 eV and 9.7 at 5.1 eV.", "Light of 589 nm lies above the direct gap, so the index there is the real part of a complex one, which we haven't tested and which can change fast with the wavelength. The mean index doesn't rise from 656 nm to 486, where it is 3.92 and 2.85, so it has no Abbe number.", "Sunlight (AM1.5G) offers 66.3 mA/cm² above the band gap of 0.52 eV, of which a film 500 nm thick on a mirror, with no reflection at its front, absorbs 58.8. With only the radiative loss of a perfect absorber with that gap, a film's efficiency would be 13.8%. That is as uncertain as the absorption near the edge.", "The shift exceeds the gap that it corrects, so the strength of the absorption near the edge is uncertain. If p, d or f levels of Te form a band edge, spin–orbit coupling mixes them, which can brighten a weak or forbidden transition, though not one that parity forbids, and can shrink the spread between polarisations.", "Spin–orbit coupling, which is left out, narrows the least direct gap by 0.21 eV, and may move the onsets by as much. A solar cell's efficiency could be far from this one.", "Spin–orbit coupling may invert these bands, which would make this spectrum's edge false.", "The remaining notes are on the crystal's structure and ground state.", "Spin–orbit coupling takes the ground state's density of states at the Fermi level from 0.00 to 0.03 per eV per atom."]}, "run_times": {"this_property": ["HSE06 single point with band energies, 2 runs (24 atoms, 24 k-points): 48 s (bands at 4 k-points) and 55 s (bands at 2 k-points) on 32 vCPUs.", "HSE06 single point (24 atoms, 24 k-points): 33 s on 32 vCPUs (Intel Xeon).", "r²SCAN+rVV10 single point with independent-particle optics (24 atoms, 60 k-points, 30-point k-mesh for the optics, 312 bands, k·p interpolation between the k-points): 72 s on 16 vCPUs (Intel Xeon).", "r²SCAN+rVV10 single point with independent-particle optics (24 atoms, 60 k-points, 1 k-point for the optics, 51 empty bands): 50 s on 16 vCPUs (AMD EPYC).", "Together these used 1.8 vCPU-hours."]}}